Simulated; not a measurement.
{"formula": "LiAl3", "space_group": "Pm-3m", "property": "relaxed structure and ground state", "method": {"name": "r²SCAN+D4", "program": "dft", "in_general": "The crystal is relaxed with density functional theory in a plane-wave PAW code, using r²SCAN+D4, with spin. That is r²SCAN, a meta-GGA functional, with the D4 correction for dispersion forces. DFT starts from a learned potential's guess (PET-MAD or PET-OMat) where that lies near the starting structure, and from the starting structure too where the guess goes far. A few collinear magnetic orders are tried wherever a moment survives, and the relaxation keeps the starting symmetry unless such an order lowers it. All this is at 0 K, for perfectly ordered crystals, without zero-point energy, spin–orbit coupling or a Hubbard U. D4 adds an attraction between pairs of atoms, whose strength goes by their elements, their numbers of neighbours and their estimated charges, and a term for triples. For many elements the pairs' strength can change abruptly with the number of neighbours, which put steps of up to 40 meV per atom in the energies of their measured crystals as we scaled the cells. Such steps turned up with Be, Na, Mg, K, Ca, Cr, Mn, Fe, Co, Ni, Rb, Sr, Tc, Ru, Pd, In, Sn, Cs, Ba, Eu, Re, Os, Tl and Pb, though seldom with some of them. Smaller ones, of up to about 7 meV per atom, also turned up with some of the other elements, most often Mo and W."}, "structure": {"cell": {"a": 3.986}, "sites": [["Li", "1a", 0, 0, 0], ["Al", "3c", 0, 0.5, 0.5]], "relaxed_in": "r²SCAN+D4", "starting_structure": "a calculated one from the Materials Project", "before_relaxation": {"space_group": "Pm-3m", "cell": {"a": 3.996}, "sites": [["Li", "1a", 0, 0, 0], ["Al", "3c", 0, 0.5, 0.5]]}}, "values": {"volume_Å3_per_atom": 15.83, "density_g_per_cm3": 2.3, "formation_energy_eV_per_atom": -0.075, "band_gap_eV": 0.0, "magnetic_order": "none"}, "notes_on_the_results": {"notes": ["Relaxed LiAl₃: space group Pm-3m, 4 atoms in the primitive cell, 15.83 Å³ per atom, 2.30 g/cm³", "Neighbours: Li has 12 Al at 2.82 Å [cuboctahedron]. Al has 4 Li at 2.82 Å and 8 Al at 2.82 Å [cuboctahedron]. The shortest Li–Li distance is 3.99 Å.", "Formation energy: −0.075 eV per atom, from bcc Li (space group Im-3m) and fcc Al (space group Fm-3m).", "Magnetism: no moments survive from a start with parallel spins.", "Band gap (r²SCAN+D4): none, so it is a metal. The density of states at the Fermi level, averaged over about 0.1 eV, is 0.30 per eV per atom."]}, "run_times": {"this_calculation": ["r²SCAN+D4 single point, 3 runs (4 atoms): from 3 s (500 k-points, spin-polarised, light settings) to 4 s (128 k-points, spin-polarised) on 4 vCPUs (AMD EPYC), summing to 10 s.", "r²SCAN+D4 relaxation, 2 runs (4 atoms): 6 s (686 k-points, 4 steps) and 8 s (3,456 k-points, 5 steps) on 4 vCPUs (AMD EPYC).", "r²SCAN+D4 single point with band energies (4 atoms, 686 k-points, bands at 140 k-points): 4 s on 4 vCPUs (AMD EPYC).", "Together these used 1.9 vCPU-minutes."]}}